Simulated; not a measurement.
{"formula": "HfVSi", "space_group": "P4/nmm", "property": "surface energy and work function", "of": {"face": "(1 0 0)", "termination": "HfVSi, with HfVSi at 1.82 Å beneath it as cut"}, "method": {"name": "r²SCAN on a slab", "program": "dft", "known_error": "In our r²SCAN tests, work functions were 0.2 eV too low on average and up to 0.7 (37 faces of 16 crystals), and five elements' mean surface energies within 21% of measurement; compounds' are untested."}, "notes": ["The surface stress is rough: in our test on one face of a metal, it went from 0.8 to 1.9 N/m with the mesh and the thickness.", "The slab is bare and stoichiometric. A learned potential (PET-OMat) chose its cut and starting positions, from which r²SCAN relaxed it. A reconstruction may have been missed, and no other thickness was tried.", "The values leave out spin–orbit coupling."], "caution": "The crystal's structure or ground state is in some doubt; see the notes after the results.", "values": {"surface_energy_J_per_m2": 2.78, "work_function_eV": 4.14, "tensile_surface_stress_averaged_over_directions_N_per_m": 2.6, "outer_atoms_move_out_from_slab_middle_A": {"Hf": -0.09, "V": -0.11, "Si": 0.05}}, "structure": {"origin_choice": 2, "cell": {"a": 3.645, "c": 7.151}, "sites": [["Hf", "2c", 0.25, 0.25, 0.3607], ["V", "2a", 0.75, 0.25, 0], ["Si", "2c", 0.25, 0.25, 0.753]], "relaxed_in": "r²SCAN", "starting_structure": "a calculated one from the Materials Project", "slab": {"atoms": 24, "thickness_A": 14.6, "surface_cell": {"a": 3.65, "b": 7.15, "gamma": 90.0}}}, "ground_state": {"method": "r²SCAN", "program": "dft", "energy_above_hull_meV_per_atom": 0, "magnetic_order": "none"}, "notes_on_the_results": {"notes": ["The cut breaks 15.3 Hf–Hf (3.26 to 3.65 Å), 15.3 Hf–Si (2.70 Å), 7.7 Hf–V (3.16 Å), 7.7 V–Si (2.54 Å) and 7.7 V–V (2.58 Å) bonds per nm², for the two new faces together.", "The remaining notes are on the crystal's structure and ground state.", "Learned potentials relaxed some other structures of this formula and put them higher, and DFT didn't calculate them, so one may still be lower."]}, "run_times": {"this_property": ["The learned potential PET-OMat, first guess at the structure, which DFT may not use (6 atoms): 7 s on 4 vCPUs (AMD EPYC).", "The learned potential PET-OMat, screening and relaxations of candidate slabs, 3 runs (at most 112 atoms): from 40 s (1 face) to 2.0 min (12 faces) on 16 vCPUs (AMD EPYC), summing to 3.4 min.", "r²SCAN relaxation in a fixed cell, 4 runs (cell with vacuum): from 9 s (12 atoms, 100 k-points, 5 steps) to 5.1 min (60 atoms, 30 k-points, 6 steps) on 16 vCPUs (AMD EPYC), summing to 7.2 min.", "r²SCAN single point, 4 runs: from 16 s (6 atoms, 2,250 k-points) to 32 s (6 atoms, 2,100 k-points) on 4 vCPUs (AMD EPYC), summing to 96 s.", "r²SCAN single point, 4 runs: from 23 s (12 atoms, 1,200 k-points) to 4.2 min (60 atoms, 60 k-points, cell with vacuum) on 16 vCPUs (AMD EPYC), summing to 6.4 min.", "Together these used 4.6 vCPU-hours.", "These runs were for 4 cuts of its faces together."]}}